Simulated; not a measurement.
{"material": "amorphous Ga₀.₉Y₀.₁O₁.₅ on monolayer WSe₂", "family": "amorphous insulators on monolayer channels", "design": {"channel": "WSe2", "host": "Ga", "guest": "Y", "share": 0.1, "nitrogen": 0}, "what": "one periodic stack of amorphous Ga₀.₉Y₀.₁O₁.₅ and monolayer WSe₂, with two interfaces", "formula": "Ga52W12Y6H8O91Se24", "method": "A stack is periodic, with one perfect trigonal prismatic sheet of 12 formula units between the two faces of a film of the insulator. The film was melted and quenched alone by the learned potential PET-MAD, with every mass set to 25 u, and four hydrogens on each face, which extra anions balance (two H₂O in an oxide). Restraints kept it within 21 Å, the anions apart, and each hydrogen on an anion near its face. That potential, with D3's dispersion, laid the sheet on the film and set the stack's height. Then r²SCAN+rVV10 relaxed its atoms for up to about eight steps at Γ, and r²SCAN at one other k-point lined up the sheet and the film's middle by the potentials at their atoms. The insulator's edges are medians over 6 cells of the glass alone, which PET-MAD quenched and r²SCAN relaxed. They are from PBE0 with 1/ε∞ of exact exchange, in one snapshot of PET-MAD's zero-point and 300 K vibrations. The sheet is cut from the 2H crystal, as r²SCAN+rVV10 relaxes that. Its edges are the free sheet's in HSE06, each moved as spin–orbit coupling moves r²SCAN's. The code is our DFT code, but for the crystal, the spin–orbit shifts and the glass's ε∞, which are VASP's.", "check_against_measurements": {"summary": "This method failed its check, against 20 barriers for holes by photoemission on MoS₂ and WS₂ of one or more layers. A change of insulator was 1.31 eV off (root mean square), where 0.5 was allowed and predicting no change gives 1.28. The values were 1.0 eV off, and the worst, one each of TiO₂ and ZnO, 2.5 eV. Three changes of channel on silica were 0.95 eV off, against 0.57. Six conduction edges by internal photoemission were from 0.4 eV too low to 1.4 eV too high. These figures are from before hydrogen was tethered to the anions in the melt. The channel's gap, which the barrier for electrons subtracts, is unchecked, as are the density, the permittivity and the bonds.", "properties": {}}, "caveats": ["The barriers rest on the dipoles of the film's faces, which the potential and the assumed amount of hydrogen set, and the standard errors leave that out. The potential feels no long-range field, and nothing keeps a film unpolarised. So a stack's barriers are for the film's middle, between faces whose own can differ by 2 eV. An insulator that is grown on a sheet may meet it quite differently, and its screening of the sheet's gap isn't included.", "A stack has a gap if r²SCAN gives it over 0.3 eV at its one k-point. The others are averaged in, and the mean is unsound if they are the majority.", "By our own rule, a cell is partly crystallised if its cations' strongest Bragg peak is over half a perfect crystal's. Glassy ones have 0.15 to 0.4 of it, and some lie between.", "The hybrid's gaps of these glasses can miss those of real films by about 2 eV either way. Silica's is 9.9 eV against a measured 8.9 (Afanas'ev and Stesmans, 2000).", "The quick quench leaves defects in some films, such as molecules of water, or silicon with under four anions."], "this_stack": {"electron_barrier_ev": -0.234, "hole_barrier_ev": 3.349, "r2scan_gap_at_one_k_point_ev": 1.713}, "mean_of_all_stacks": {"electron_barrier_ev": -0.143, "hole_barrier_ev": 3.255, "percent_with_a_gap": 100.0}, "partly_crystallised": false, "strongest_bragg_peak_of_the_cations": 0.182, "closest_pair_across_without_hydrogen": {"atoms": "Se–O", "angstrom": 3.03}, "hydrogens_on_no_anion": 0, "quench_ps": 15.0, "structure_from_learned_potential": {"lattice_angstrom": [[11.424, 0.0, 0.0], [-5.712, 9.894, 0.0], [0.0, 0.0, 26.344]], "sites_fractional": [["W", 0.1869, 0.6476, 0.0591], ["Se", 0.8546, 0.3148, 0.9967], ["Se", 0.8536, 0.3148, 0.1228], ["W", 0.3549, 0.9818, 0.0594], ["Se", 0.0203, 0.6483, 0.9965], ["Se", 0.0207, 0.6474, 0.1225], ["W", 0.1872, 0.1477, 0.0599], ["Se", 0.8537, 0.8145, 0.9968], ["Se", 0.8541, 0.8131, 0.1231], ["W", 0.3539, 0.4807, 0.0599], ["Se", 0.0191, 0.1456, 0.9975], ["Se", 0.0202, 0.1477, 0.123], ["W", 0.5201, 0.8138, 0.0596], ["Se", 0.1874, 0.4799, 0.9968], ["Se", 0.1865, 0.4817, 0.1222], ["W", 0.52, 0.3144, 0.0593], ["Se", 0.1873, 0.9811, 0.9966], ["Se", 0.1884, 0.9813, 0.1225], ["W", 0.6867, 0.6473, 0.0597], ["Se", 0.3526, 0.314, 0.9964], ["Se", 0.3537, 0.3143, 0.123], ["W", 0.8531, 0.9799, 0.0605], ["Se", 0.5201, 0.6471, 0.9965], ["Se", 0.5204, 0.6479, 0.1228], ["W", 0.6871, 0.1485, 0.0594], ["Se", 0.3539, 0.8144, 0.9962], ["Se", 0.353, 0.8139, 0.1223], ["W", 0.8537, 0.4813, 0.0594], ["Se", 0.5208, 0.148, 0.9959], ["Se", 0.521, 0.1489, 0.1222], ["W", 0.0206, 0.8143, 0.0598], ["Se", 0.6871, 0.4813, 0.9962], ["Se", 0.6866, 0.4805, 0.1226], ["W", 0.0202, 0.314, 0.0598], ["Se", 0.6877, 0.9808, 0.997], ["Se", 0.6856, 0.9816, 0.1227], ["Ga", 0.8833, 0.4616, 0.37], ["O", 0.1187, 0.1986, 0.7831], ["O", 0.431, 0.179, 0.4097], ["O", 0.8605, 0.5463, 0.3131], ["O", 0.8095, 0.1966, 0.5004], ["O", 0.4379, 0.4122, 0.5618], ["Ga", 0.2148, 0.7049, 0.4289], ["Ga", 0.5398, 0.7107, 0.7628], ["Ga", 0.7026, 0.1422, 0.716], ["Ga", 0.1569, 0.4525, 0.3894], ["O", 0.5646, 0.7658, 0.6961], ["Ga", 0.1099, 0.1843, 0.2755], ["O", 0.705, 0.1377, 0.8958], ["O", 0.0834, 0.6842, 0.4775], ["O", 0.8094, 0.4478, 0.5085], ["O", 0.05, 0.5035, 0.9012], ["O", 0.6604, 0.0508, 0.6566], ["Ga", 0.0839, 0.4263, 0.8476], ["O", 0.7408, 0.3095, 0.404], ["Ga", 0.1872, 0.6785, 0.5328], ["O", 0.345, 0.5107, 0.225], ["O", 0.3641, 0.8176, 0.6527], ["O", 0.7945, 0.9127, 0.2307], ["O", 0.0437, 0.5245, 0.7936], ["O", 0.2056, 0.4679, 0.3223], ["Ga", 0.0584, 0.4313, 0.2809], ["O", 0.3739, 0.5068, 0.6642], ["O", 0.2917, 0.9862, 0.306], ["O", 0.0162, 0.9249, 0.5734], ["O", 0.7136, 0.4133, 0.8143], ["Ga", 0.3672, 0.2525, 0.351], ["O", 0.737, 0.7887, 0.7765], ["Y", 0.3819, 0.0083, 0.4773], ["O", 0.9856, 0.0495, 0.4692], ["O", 0.0941, 0.5856, 0.2521], ["O", 0.5933, 0.705, 0.5903], ["O", 0.5699, 0.0633, 0.3397], ["Ga", 0.4445, 0.3211, 0.4532], ["O", 0.7703, 0.5692, 0.7322], ["O", 0.0224, 0.8667, 0.7678], ["O", 0.4045, 0.3989, 0.3981], ["O", 0.0485, 0.4972, 0.5497], ["O", 0.2754, 0.1514, 0.5901], ["O", 0.8772, 0.0244, 0.8504], ["O", 0.1523, 0.9234, 0.6546], ["Ga", 0.198, 0.6807, 0.7732], ["O", 0.2249, 0.8021, 0.8233], ["Ga", 0.9004, 0.6066, 0.4723], ["Ga", 0.5033, 0.5332, 0.6148], ["Ga", 0.9348, 0.8787, 0.2467], ["Ga", 0.3778, 0.6712, 0.6772], ["Ga", 0.7015, 0.272, 0.4748], ["Ga", 0.2211, 0.9686, 0.2393], ["Ga", 0.8687, 0.1738, 0.8762], ["O", 0.5751, 0.1147, 0.7614], ["O", 0.2996, 0.5902, 0.4218], ["O", 0.1867, 0.0988, 0.3774], ["O", 0.1818, 0.9731, 0.4997], ["O", 0.1559, 0.7785, 0.5809], ["Ga", 0.1594, 0.9034, 0.7216], ["O", 0.1353, 0.7307, 0.7151], ["O", 0.4684, 0.1278, 0.6617], ["Ga", 0.8544, 0.4081, 0.7866], ["O", 0.0501, 0.8053, 0.2322], ["O", 0.8122, 0.0754, 0.7461], ["Ga", 0.3576, 0.4779, 0.2919], ["Ga", 0.854, 0.7545, 0.7428], ["O", 0.0878, 0.3557, 0.7152], ["Ga", 0.7242, 0.1104, 0.563], ["O", 0.9047, 0.5222, 0.6361], ["O", 0.5019, 0.6007, 0.3275], ["O", 0.9529, 0.0946, 0.3098], ["O", 0.8337, 0.5756, 0.4078], ["O", 0.2819, 0.8789, 0.4051], ["Ga", 0.077, 0.127, 0.8477], ["O", 0.8453, 0.052, 0.5748], ["Ga", 0.4539, 0.9943, 0.2833], ["Ga", 0.4538, 0.1515, 0.7307], ["Ga", 0.1619, 0.4697, 0.5915], ["O", 0.5825, 0.0688, 0.4512], ["Ga", 0.1738, 0.7336, 0.6455], ["O", 0.521, 0.875, 0.2686], ["O", 0.5424, 0.8069, 0.3806], ["O", 0.5718, 0.8631, 0.8055], ["O", 0.4034, 0.025, 0.5668], ["Ga", 0.7281, 0.7581, 0.449], ["O", 0.9199, 0.3349, 0.3275], ["O", 0.8324, 0.3332, 0.721], ["O", 0.7891, 0.0639, 0.3983], ["O", 0.8492, 0.7658, 0.6689], ["Y", 0.707, 0.8883, 0.6353], ["Ga", 0.4647, 0.6084, 0.398], ["O", 0.3061, 0.6144, 0.5614], ["O", 0.5073, 0.541, 0.7804], ["O", 0.2873, 0.0317, 0.7613], ["O", 0.1609, 0.5611, 0.6525], ["O", 0.8134, 0.7486, 0.2888], ["Ga", 0.0019, 0.9161, 0.5049], ["O", 0.0665, 0.2714, 0.4045], ["O", 0.0557, 0.2588, 0.8858], ["Ga", 0.9188, 0.1871, 0.3571], ["Y", 0.6677, 0.8128, 0.3123], ["O", 0.9107, 0.2831, 0.8154], ["O", 0.7016, 0.2553, 0.579], ["Ga", 0.8278, 0.063, 0.4681], ["O", 0.2686, 0.2595, 0.4804], ["Ga", 0.9809, 0.2207, 0.7577], ["Y", 0.5013, 0.7477, 0.5224], ["O", 0.7053, 0.8881, 0.483], ["O", 0.771, 0.7797, 0.3821], ["O", 0.0644, 0.5457, 0.3928], ["Ga", 0.1926, 0.9379, 0.3648], ["O", 0.5199, 0.2823, 0.3174], ["O", 0.5771, 0.9369, 0.5731], ["Ga", 0.2133, 0.9707, 0.5734], ["Ga", 0.1847, 0.9345, 0.8206], ["O", 0.3388, 0.7905, 0.4891], ["Ga", 0.0171, 0.6732, 0.2809], ["Ga", 0.8526, 0.6912, 0.3521], ["Y", 0.507, 0.2602, 0.5903], ["Ga", 0.9825, 0.1752, 0.6144], ["Ga", 0.9873, 0.4225, 0.6786], ["Ga", 0.9946, 0.9226, 0.6404], ["O", 0.1404, 0.3006, 0.5819], ["O", 0.9417, 0.3118, 0.6225], ["Ga", 0.6117, 0.4543, 0.7718], ["O", 0.4579, 0.3136, 0.7424], ["Y", 0.3012, 0.3996, 0.7453], ["Ga", 0.1365, 0.1671, 0.4319], ["Ga", 0.7846, 0.5692, 0.6609], ["Ga", 0.8729, 0.4154, 0.5734], ["O", 0.3335, 0.645, 0.7481], ["Ga", 0.2665, 0.2744, 0.5502], ["O", 0.0799, 0.3101, 0.2363], ["O", 0.1045, 0.0442, 0.2391], ["O", 0.5514, 0.6244, 0.4596], ["Ga", 0.7606, 0.9501, 0.7978], ["O", 0.2868, 0.2911, 0.2954], ["O", 0.1554, 0.032, 0.8662], ["O", 0.9555, 0.0489, 0.6634], ["O", 0.2527, 0.4657, 0.824], ["Ga", 0.4823, 0.9879, 0.625], ["O", 0.0422, 0.7891, 0.3402], ["O", 0.5352, 0.2674, 0.4982], ["Ga", 0.5962, 0.9779, 0.3973], ["Ga", 0.5822, 0.2204, 0.3667], ["O", 0.3873, 0.0005, 0.2196], ["O", 0.8642, 0.7489, 0.4861], ["O", 0.6196, 0.469, 0.6337], ["H", 0.1658, 0.373, 0.2192], ["H", 0.5126, 0.8631, 0.2322], ["H", 0.8231, 0.0027, 0.2188], ["H", 0.3417, 0.593, 0.2215], ["H", 0.6805, 0.1936, 0.8759], ["H", 0.0533, 0.5848, 0.8892], ["H", 0.3142, 0.4795, 0.8513], ["H", 0.5331, 0.9189, 0.7952]]}, "structure_after_r2scan": {"lattice_angstrom": [[11.424, 0.0, 0.0], [-5.712, 9.894, 0.0], [0.0, 0.0, 26.344]], "sites_fractional": [["W", 0.2164, 0.6535, 0.0589], ["Se", 0.8837, 0.3202, 0.9954], ["Se", 0.8838, 0.3204, 0.1225], ["W", 0.385, 0.9869, 0.06], ["Se", 0.0503, 0.6553, 0.9961], ["Se", 0.0503, 0.6522, 0.123], ["W", 0.2171, 0.1537, 0.0602], ["Se", 0.8838, 0.8198, 0.9966], ["Se", 0.8839, 0.8197, 0.1237], ["W", 0.3838, 0.4865, 0.0598], ["Se", 0.0502, 0.151, 0.9965], ["Se", 0.0499, 0.1542, 0.123], ["W", 0.5495, 0.819, 0.0594], ["Se", 0.2177, 0.4863, 0.9958], ["Se", 0.2149, 0.4861, 0.1217], ["W", 0.5497, 0.3195, 0.0599], ["Se", 0.2173, 0.9865, 0.9969], ["Se", 0.2177, 0.9866, 0.1229], ["W", 0.7168, 0.6534, 0.06], ["Se", 0.383, 0.3195, 0.9964], ["Se", 0.3838, 0.3205, 0.1237], ["W", 0.8837, 0.986, 0.0601], ["Se", 0.5504, 0.6527, 0.9963], ["Se", 0.5499, 0.6534, 0.1233], ["W", 0.7167, 0.1547, 0.0589], ["Se", 0.3839, 0.8206, 0.9958], ["Se", 0.3831, 0.8186, 0.123], ["W", 0.8843, 0.4872, 0.0591], ["Se", 0.5492, 0.1536, 0.9961], ["Se", 0.5514, 0.1538, 0.1232], ["W", 0.0499, 0.8194, 0.0602], ["Se", 0.7162, 0.4867, 0.9963], ["Se", 0.7176, 0.4863, 0.123], ["W", 0.0495, 0.3191, 0.0588], ["Se", 0.7179, 0.9866, 0.9963], ["Se", 0.7156, 0.988, 0.1221], ["Ga", 0.8786, 0.4601, 0.3699], ["O", 0.1074, 0.1954, 0.7837], ["O", 0.4261, 0.1777, 0.4098], ["O", 0.8583, 0.5462, 0.3131], ["O", 0.8039, 0.1952, 0.5005], ["O", 0.429, 0.4106, 0.5617], ["Ga", 0.208, 0.7037, 0.4288], ["Ga", 0.5302, 0.7099, 0.762], ["Ga", 0.6935, 0.1411, 0.7158], ["Ga", 0.1525, 0.4508, 0.3906], ["O", 0.5535, 0.7627, 0.6951], ["Ga", 0.1067, 0.1835, 0.2742], ["O", 0.6909, 0.1267, 0.8949], ["O", 0.0758, 0.6812, 0.4775], ["O", 0.8031, 0.4459, 0.509], ["O", 0.0654, 0.516, 0.9007], ["O", 0.6513, 0.0482, 0.6568], ["Ga", 0.0789, 0.4225, 0.8485], ["O", 0.7354, 0.3085, 0.4046], ["Ga", 0.18, 0.6771, 0.5328], ["O", 0.3427, 0.5172, 0.2262], ["O", 0.3543, 0.8165, 0.6534], ["O", 0.7868, 0.9059, 0.2313], ["O", 0.0353, 0.5207, 0.7931], ["O", 0.2009, 0.4619, 0.324], ["Ga", 0.0562, 0.4309, 0.282], ["O", 0.363, 0.5038, 0.6636], ["O", 0.2872, 0.9857, 0.3058], ["O", 0.0092, 0.9247, 0.5733], ["O", 0.7039, 0.4112, 0.813], ["Ga", 0.3625, 0.2529, 0.3507], ["O", 0.727, 0.7887, 0.7752], ["Y", 0.3755, 0.0071, 0.477], ["O", 0.9792, 0.0475, 0.4691], ["O", 0.1006, 0.5907, 0.2562], ["O", 0.5854, 0.7031, 0.59], ["O", 0.5637, 0.0623, 0.3398], ["Ga", 0.4375, 0.3184, 0.4533], ["O", 0.7596, 0.5687, 0.7314], ["O", 0.0119, 0.8649, 0.7673], ["O", 0.3974, 0.3972, 0.3987], ["O", 0.042, 0.4959, 0.5504], ["O", 0.2681, 0.1501, 0.59], ["O", 0.8678, 0.0226, 0.8503], ["O", 0.1437, 0.9219, 0.6548], ["Ga", 0.1865, 0.6774, 0.7727], ["O", 0.213, 0.8002, 0.8219], ["Ga", 0.893, 0.6042, 0.4724], ["Ga", 0.4945, 0.5318, 0.6146], ["Ga", 0.93, 0.8756, 0.2444], ["Ga", 0.3664, 0.6679, 0.6773], ["Ga", 0.6955, 0.2702, 0.475], ["Ga", 0.2176, 0.9686, 0.2381], ["Ga", 0.8572, 0.1704, 0.877], ["O", 0.5649, 0.1132, 0.7607], ["O", 0.2949, 0.5901, 0.4229], ["O", 0.1821, 0.0982, 0.3775], ["O", 0.1745, 0.9702, 0.4998], ["O", 0.148, 0.7771, 0.5808], ["Ga", 0.1496, 0.9, 0.7219], ["O", 0.1228, 0.7267, 0.7147], ["O", 0.4594, 0.1265, 0.6613], ["Ga", 0.8465, 0.4059, 0.7872], ["O", 0.0472, 0.8037, 0.2327], ["O", 0.8019, 0.0741, 0.7465], ["Ga", 0.3541, 0.4779, 0.292], ["Ga", 0.8438, 0.7538, 0.7421], ["O", 0.0772, 0.3501, 0.7143], ["Ga", 0.7157, 0.1071, 0.5624], ["O", 0.8953, 0.5204, 0.6359], ["O", 0.4981, 0.5995, 0.3284], ["O", 0.9535, 0.0958, 0.3109], ["O", 0.8283, 0.5737, 0.4078], ["O", 0.2768, 0.8782, 0.4054], ["Ga", 0.0673, 0.1263, 0.849], ["O", 0.8377, 0.0506, 0.5754], ["Ga", 0.4484, 0.9913, 0.2831], ["Ga", 0.444, 0.1499, 0.7302], ["Ga", 0.1568, 0.4695, 0.592], ["O", 0.5766, 0.0655, 0.452], ["Ga", 0.1647, 0.7327, 0.6454], ["O", 0.5154, 0.8718, 0.2698], ["O", 0.5386, 0.8061, 0.3815], ["O", 0.5619, 0.861, 0.8053], ["O", 0.396, 0.0238, 0.5667], ["Ga", 0.7223, 0.7571, 0.4492], ["O", 0.9155, 0.3342, 0.328], ["O", 0.8239, 0.332, 0.7211], ["O", 0.7837, 0.0637, 0.3979], ["O", 0.8395, 0.7646, 0.668], ["Y", 0.698, 0.8859, 0.6352], ["Ga", 0.4592, 0.6077, 0.3981], ["O", 0.3, 0.6147, 0.5621], ["O", 0.4976, 0.5401, 0.779], ["O", 0.278, 0.0298, 0.7609], ["O", 0.1522, 0.5601, 0.6528], ["O", 0.8119, 0.7508, 0.2897], ["Ga", 0.9947, 0.9142, 0.5049], ["O", 0.0593, 0.2699, 0.4064], ["O", 0.0436, 0.256, 0.8867], ["Ga", 0.9155, 0.1866, 0.357], ["Y", 0.6642, 0.8118, 0.3122], ["O", 0.9015, 0.282, 0.8164], ["O", 0.6931, 0.2519, 0.5787], ["Ga", 0.822, 0.0621, 0.4675], ["O", 0.2616, 0.2553, 0.4806], ["Ga", 0.9711, 0.219, 0.7585], ["Y", 0.4944, 0.746, 0.5218], ["O", 0.7002, 0.8874, 0.4834], ["O", 0.7675, 0.7788, 0.3827], ["O", 0.0599, 0.5439, 0.3932], ["Ga", 0.1889, 0.9381, 0.3644], ["O", 0.5179, 0.2861, 0.3184], ["O", 0.5686, 0.9341, 0.573], ["Ga", 0.2059, 0.9693, 0.5732], ["Ga", 0.1747, 0.934, 0.8205], ["O", 0.3317, 0.7895, 0.4896], ["Ga", 0.0168, 0.6744, 0.2819], ["Ga", 0.8485, 0.6901, 0.352], ["Y", 0.5, 0.2594, 0.5901], ["Ga", 0.974, 0.1746, 0.615], ["Ga", 0.9785, 0.4202, 0.6789], ["Ga", 0.9866, 0.9216, 0.6402], ["O", 0.1326, 0.2994, 0.5825], ["O", 0.9318, 0.3101, 0.6225], ["Ga", 0.6017, 0.4531, 0.7712], ["O", 0.4479, 0.3118, 0.7418], ["Y", 0.2912, 0.3925, 0.7447], ["Ga", 0.1302, 0.165, 0.4316], ["Ga", 0.7754, 0.5682, 0.6604], ["Ga", 0.8653, 0.4123, 0.5738], ["O", 0.3243, 0.6441, 0.7485], ["Ga", 0.2579, 0.2727, 0.5502], ["O", 0.0749, 0.3101, 0.2366], ["O", 0.1002, 0.0424, 0.2386], ["O", 0.5458, 0.6236, 0.4598], ["Ga", 0.7507, 0.9487, 0.7983], ["O", 0.284, 0.2904, 0.2946], ["O", 0.1453, 0.0301, 0.8662], ["O", 0.9483, 0.0479, 0.6636], ["O", 0.243, 0.4499, 0.8234], ["Ga", 0.474, 0.9859, 0.625], ["O", 0.0387, 0.7872, 0.3417], ["O", 0.5295, 0.2661, 0.4984], ["Ga", 0.5908, 0.9774, 0.397], ["Ga", 0.5775, 0.2199, 0.3668], ["O", 0.385, 0.0017, 0.2197], ["O", 0.8572, 0.7463, 0.4868], ["O", 0.6101, 0.4666, 0.6337], ["H", 0.1574, 0.372, 0.2176], ["H", 0.503, 0.8541, 0.2337], ["H", 0.8019, 0.984, 0.212], ["H", 0.334, 0.5968, 0.2233], ["H", 0.6665, 0.1898, 0.8809], ["H", 0.0758, 0.6002, 0.8882], ["H", 0.3205, 0.5195, 0.841], ["H", 0.5219, 0.9169, 0.7971]]}, "definitions": "The barrier for holes is the channel's valence edge less the insulator's, and that for electrons is the insulator's conduction edge less the channel's. By our own rule, the glass's valence edge passes over one filled level for every 20 anions, which in oxides usually puts it 0.2 to 0.7 eV under the highest, and with nitrogen can put it further. Its conduction edge passes over up to as many empty levels that are spread over fewer than ten atoms.", "run_times": ["r²SCAN and HSE06 on the channel in our DFT code, 2 runs (3 to 12 atoms): 24 to 45 s each on 16 vCPUs (AMD EPYC, Intel Xeon).", "melt, quench and vibrations of the glass with PET-MAD, 6 runs (120 atoms): 2,027 to 2,249 s each on 4 vCPUs (AMD EPYC).", "r²SCAN relaxation of the glass in our DFT code, 6 runs (120 atoms): 120 to 262 s each on 16 vCPUs (AMD EPYC).", "levels of the glass in our DFT code, once with HSE06 and twice with dielectric-dependent PBE0, 6 runs (120 atoms): 415 to 576 s each on 16 vCPUs (AMD EPYC, Intel Xeon).", "melt and quench of the film with PET-MAD, 16 runs (157 atoms): 1,183 to 3,235 s each on 4 vCPUs (AMD EPYC, Intel Xeon).", "relaxation of the sheet on the film with PET-MAD and D3, 16 runs (193 atoms): 450 to 908 s each on 4 vCPUs (AMD EPYC).", "r²SCAN+rVV10 relaxation of the stack in our DFT code, 16 runs (193 atoms): 82 to 272 s each on 16 vCPUs (AMD EPYC, Intel Xeon)."]}